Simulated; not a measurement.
{"formula": "In6S7", "space_group": "P2_1/m", "property": "the gap, split-off energies, and Rashba and valley splittings of an insulator", "method": {"name": "a study of the band edges with spin–orbit coupling, starting from the crystal as relaxed in r²SCAN", "program": "dft", "settings": {"functional": "r2SCAN"}, "run_in": "r²SCAN with spin–orbit coupling", "as_run": ["The DFT code calculated the crystal again in r²SCAN with spin–orbit coupling, self-consistently and with no atom moved."], "in_general": "The DFT code finds the band edges self-consistently with spin–orbit coupling, on the ground state's structure. A Rashba or other linear coefficient is half the slope at which the spins' branches part, from where time reversal joins them. In r²SCAN, split-off energies lie typically 5% under the measurements in Carrier and Wei (arXiv:cond-mat/0403409). One giant Rashba splitting matches Sakano's photoemission (arXiv:1205.3005). The gaps are too narrow. The DFT code gives the levels and spins. Our own scripts take their differences and slopes, and take the crystal field out of a split-off energy by Hopfield's model."}, "notes": ["The DFT code calculated the crystal again in r²SCAN with spin–orbit coupling, self-consistently and with no atom moved.", "The crystal has an inversion, which with time reversal keeps every level twofold, so no band's spins are split."], "values": {"band_gap_with_spin–orbit_coupling_in_r²SCAN_in_eV": 0.46, "split-off_energy_of_the_valence_edge_in_r²SCAN_in_eV": null, "spin_splitting_at_the_valence_edge_in_r²SCAN_in_meV": 0, "linear_coefficient_of_the_valence_edge's_spin_splitting_in_r²SCAN_in_eV_Å": 0, "share_of_Rashba's_pattern_in_the_valence_edge's_spins_in_r²SCAN_in_%": 0, "share_of_the_valence_edge's_spins_on_one_axis_in_r²SCAN_in_%": null, "overall_share_of_the_valence_edge's_spins_on_one_axis_in_r²SCAN_in_%": null, "split-off_energy_of_the_conduction_edge_in_r²SCAN_in_eV": null, "spin_splitting_at_the_conduction_edge_in_r²SCAN_in_meV": 0, "linear_coefficient_of_the_conduction_edge's_spin_splitting_in_r²SCAN_in_eV_Å": 0, "share_of_Rashba's_pattern_in_the_conduction_edge's_spins_in_r²SCAN_in_%": 0, "share_of_the_conduction_edge's_spins_on_one_axis_in_r²SCAN_in_%": null, "overall_share_of_the_conduction_edge's_spins_on_one_axis_in_r²SCAN_in_%": null, "valley_splitting_of_the_valence_edge_in_r²SCAN_in_meV": 0}, "structure": {"cell": {"a": 9.168, "b": 3.906, "c": 17.39, "beta": 101.98}, "sites": [["In", "2e", 0.0239, 0.25, 0.1035], ["In", "2e", 0.0711, 0.25, 0.6238], ["In", "2e", 0.327, 0.25, 0.9689], ["In", "2e", 0.4719, 0.25, 0.7768], ["In", "2e", 0.6442, 0.25, 0.4531], ["In", "2e", 0.8172, 0.25, 0.6875], ["S", "2e", 0.1163, 0.25, 0.8485], ["S", "2e", 0.1671, 0.25, 0.4971], ["S", "2e", 0.2381, 0.25, 0.2286], ["S", "2e", 0.537, 0.25, 0.0894], ["S", "2e", 0.5583, 0.25, 0.5898], ["S", "2e", 0.7511, 0.25, 0.324], ["S", "2e", 0.8313, 0.25, 0.9675]], "relaxed_in": "r²SCAN", "starting_structure": "a measured one from the Crystallography Open Database"}, "notes_on_the_results": {"notes": ["Band gap with the coupling: 0.46 eV, direct, at the zone-boundary point k = (0, 0, 0.5), against 0.46 eV without it. Here k is in the reciprocal axes of the conventional cell.", "Without the coupling, neither edge is a threefold level that lies clear of the other bands, so no split-off energy is given."]}, "run_times": {"this_calculation": ["r²SCAN+SOC single point with band energies (26 atoms, 24 k-points, with a search for the band edges over many further k-points): 30 s on 16 vCPUs (AMD EPYC)."]}}